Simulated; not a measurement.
{"step": "OSiO* → SiO* + O*", "face": "Rh(211)", "about": "Part of a survey of atoms and small clusters of C, B, Si and P, some with N or O, which a precursor or co-reactant might leave in the thermal atomic layer deposition of Rh on itself. The slab was cut from the crystal at rev-vdW-DF2's lattice (a = 3.811 Å), and is 8.4 Å thick, with its lowest 50% of atoms held. It has (111) terraces three atoms wide, between (100) steps. In rev-vdW-DF2's tests of this slab with Cl, CO and an adatom, a finer k-mesh than the energies' moved an energy of adsorption by up to 0.02 eV (1.3%), a wider cell (where the site was the same) by 0.006 eV (0.4%), and more held layers by 0.03 eV (1.7%), where the percentages are of those energies' mean size. The clean slab has no moment in rev-vdW-DF2, but r²SCAN+rVV10 has a magnetic state that is 2 meV an atom lower, which isn't used.", "method": "Plane-wave PAW DFT in our DFT code. rev-vdW-DF2 made the structures and vibrations, from starts that learned potentials proposed, and r²SCAN+rVV10, optB88-vdW and RPBE are single points on those structures. optB88-vdW is close kin to rev-vdW-DF2, so their agreement shows little, and RPBE has no dispersion, so it binds large fragments too weakly. A star marks what is adsorbed. Each fragment is alone in its cell on a clean face, where a film that grows is crowded and rough. Energies are electronic, with no zero-point energy unless they say so. The slab is Rh72, with its lowest 36 atoms held, in a cell of 1.07 nm² by 25 Å, with a dipole correction. Its k-mesh is 2×2 shifted for structures and 3×3 for energies, which are extrapolated from a Gaussian smearing of 0.2 eV. Each energy had a search for lower electronic states. rev-vdW-DF2's also tested for a magnet, and the other methods have spin only where it found one. Wavenumbers are with the slab held still, so by the reduced mass the stretch of a bond to one of its atoms is too low, by up to about half where that atom is much the lighter. Reactants and products are each at their lowest found, and apart, from runs that aren't among those timed here. Atoms count as bonded within 1.22 times the sum of their covalent radii plus 0.1 Å, and hollows of different stacking aren't told apart.", "search": "The learned potential PET-MAD began 18 scans and 40 guesses with the bonds half made, and refined the lowest, which it also tried at 24 other places. Another learned potential climbed from 32 copies of the lowest tops. DFT tried 4 of the lowest paths, and a lower one may exist. Moves between sites and conformers are taken to be faster than the step. One calculator jumped between all these structures, which is the likely cause of any warning on its trajectory's energy.", "known_errors": ["Against 15 barriers of small molecules on Ru, Rh, Ir and NiAl, derived from measurements (three are those of functionals that match molecular beams, one of them RPBE), the mean absolute error was 0.41 eV (46% of the mean size) in rev-vdW-DF2, 0.50 (55%) in r²SCAN+rVV10, 0.35 (39%) in optB88-vdW and 0.16 (18%) in RPBE. On average rev-vdW-DF2 put the 7 from the gas 0.56 eV (77%) too low, the 5 splittings on the surface 0.29 eV (31%) too low and the 3 recombinations 0.28 eV (22%) too high. In rev-vdW-DF2, 29 differences between them of over 0.2 eV (0.87 on average) were 58% off, and 86% had the right sign. So rev-vdW-DF2 missed our pass mark (0.2 eV and 25%, with differences under 50% off and 85% right in sign). RPBE met it. Trends between faces are barely tested. No measured case had a halogen, a precursor or a large ligand, or was on Mo or a silicide.", "No measured case had B, Si, P, a bare cluster or a C–C scission, and the error in an energy of formation grows with each atom.", "A random 162 steps were searched again on PET-MAD alone, about three times as hard and from another seed. In rev-vdW-DF2 its top was over 0.1 eV lower (about 14% of a typical barrier) in 24, and that much higher in 11. Only 10 of the lower ones were converged saddles that lead to the products, and those were at most 0.5 eV lower.", "As a test of the program alone, VASP made r²SCAN+rVV10 single points on the same structures for 1099 steps of smaller fragments without spin. Its barriers differed from our DFT code's by a mean 0.004 eV (0.6% of their mean size), and by at most 0.03."], "outcome": "The top is a saddle that was converged on DFT's forces, with a negative curvature along its mode. DFT relaxations from its two sides gave the structures before and after it. Those could stop at 0.05 eV/Å, so either may be a shelf and no true minimum.", "top_above_the_reactants_eV": {"rev-vdW-DF2": 1.42, "r²SCAN+rVV10": 1.61, "optB88-vdW": 1.45, "RPBE": 1.46, "range": "0.19 eV, 13% of their mean size (0.19 eV without RPBE)"}, "reaction_energy_eV": {"rev-vdW-DF2": 0.27, "r²SCAN+rVV10": 0.39, "optB88-vdW": 0.3, "RPBE": 0.18, "range": "0.21 eV, 74% of their mean size (0.12 eV without RPBE)", "signs": "agree"}, "rates": {"about": "By transition-state theory, at kT/h over the highest in free energy of the top and the two sides, with no tunnelling, diffusion or count of equivalent paths. Where two fragments meet, a constant is per site, and is to be multiplied by both coverages. The adsorbate's atoms vibrate harmonically on a rigid slab, with imaginary modes and those under 50 cm⁻¹ raised to that, which understates the entropy of what is loosely bound.", "°C": [200, 300, 400], "forward": {"rev-vdW-DF2_zero_point_change_to_the_top_eV": -0.05, "rev-vdW-DF2_prefactor_over_the_top_at_300_°C_per_s": "9.2e+12", "log10_rate_constant_per_s": {"rev-vdW-DF2": [-1.7, 0.9, 2.7], "r²SCAN+rVV10": [-3.7, -0.8, 1.3], "optB88-vdW": [-2.0, 0.7, 2.6], "RPBE": [-2.2, 0.5, 2.4], "range": [2.0, 1.7, 1.4], "range_without_RPBE": [2.0, 1.7, 1.4]}}, "backward": {"rev-vdW-DF2_zero_point_change_to_the_top_eV": -0.03, "rev-vdW-DF2_prefactor_over_the_top_at_300_°C_per_s": "6.0e+12", "log10_rate_constant_per_s": {"rev-vdW-DF2": [0.7, 2.9, 4.4], "r²SCAN+rVV10": [0.0, 2.3, 3.8], "optB88-vdW": [0.8, 3.0, 4.4], "RPBE": [-0.7, 1.7, 3.4], "range": [1.5, 1.3, 1.0], "range_without_RPBE": [0.8, 0.7, 0.6]}}}, "in_rev-vdW-DF2": {"apart": {"OSiO*": "O to 1 Rh; Si to 5 Rh; O to 2 Rh", "O*": "O to 2 Rh", "SiO*": "O to 1 Rh; Si to 5 Rh"}, "along_the_path": {"before": {"eV_against_the_top_on_the_structures_mesh": -1.38, "parting_O1–Si2_Å": 1.61, "bonded": "O to 1 Rh; Si to 5 Rh; O to 2 Rh"}, "top": {"eV_against_the_top_on_the_structures_mesh": 0.0, "parting_O1–Si2_Å": 2.29, "bonded": "O to 2 Rh (×2); Si to 5 Rh"}, "after": {"eV_against_the_top_on_the_structures_mesh": -0.49, "parting_O1–Si2_Å": 3.1, "bonded": "O to 3 Rh; Si to 5 Rh; O to 2 Rh"}}, "at_the_top": {"bonds_to_the_slab_Å": {"O1–Rh(s)": [2.02, 2.06], "Si2–Rh(s)": [2.28, 2.34, 2.4, 2.75, 2.9], "O3–Rh(s)": [2.23, 2.3]}, "own_bonds_Å": {"Si2–O3": 1.63}, "bader_charge_e": -0.31, "bader_charges_e": {"O1": -0.85, "Si2": 1.83, "O3": -1.29}, "work_function_eV": {"clean": 5.15, "with_it": 5.4}, "d_band_centre_of_the_bonded_atoms_when_clean_eV": -1.78, "largest_move_of_a_slab_atom_Å": 0.14, "wavenumbers_cm-1": "318i 138 173 229 241 298 314 455 867", "structure_Å": "O1 0.00 0.00 0.88; Si2 -2.12 -0.75 0.45; O3 -3.01 -1.67 1.47; Rh(s) -1.00 1.01 -0.61; Rh(s) 1.08 -0.81 -0.63; Rh(s) -3.45 0.11 -1.35; Rh(s) -1.32 -1.69 -1.46; Rh(s) -2.74 -3.40 0.08; Rh(s) -4.85 -1.65 0.09"}}, "run_times": ["a search for a fragment's poses with the learned potential PET-MAD (75 atoms): 381 s on 16 vCPUs (Intel Xeon).", "a search for a step's saddles with the learned potential PET-MAD (75 atoms): 888 s on 16 vCPUs (Intel Xeon).", "rev-vdW-DF2 search for a saddle and its ends in our DFT code, with the learned potential PET-MAD choosing the steps, 2 runs (75 atoms): 1,079 to 1,324 s each on 16 vCPUs (Intel Xeon).", "rev-vdW-DF2 relaxation of a slab in our DFT code (72 atoms): 34 s on 16 vCPUs (AMD EPYC).", "rev-vdW-DF2 single point on a slab in our DFT code, with a search for lower electronic states, 3 runs (72 to 75 atoms): 25 to 497 s each on 16 vCPUs (AMD EPYC, Intel Xeon).", "r²SCAN+rVV10 single point on a slab in our DFT code, with a search for lower electronic states, 2 runs (72 to 75 atoms): 122 to 412 s each on 16 vCPUs (AMD EPYC, Intel Xeon).", "optB88-vdW single point on a slab in our DFT code, with a search for lower electronic states, 2 runs (72 to 75 atoms): 38 to 202 s each on 16 vCPUs (AMD EPYC, Intel Xeon).", "RPBE single point on a slab in our DFT code, with a search for lower electronic states, 2 runs (72 to 75 atoms): 29 to 122 s each on 16 vCPUs (AMD EPYC, Intel Xeon).", "searches for saddles and their ends with a learned potential, and not DFT (75 atoms): 13 s on one shared H100.", "rev-vdW-DF2 force constants of an adsorbate by finite differences in our DFT code (75 atoms): 631 s on 16 vCPUs (Intel Xeon)."]}